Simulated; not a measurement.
{"property": "capture of carriers at a defect's level", "host": "silicon", "formula": "Si", "space_group": "Fd-3m", "defect": "Zn on a site of Si next to an interstitial C", "symbol": "Zn_Si–C_i", "level": "(0/-1)", "method": "Every value is calculated by DFT, and not measured, in our plane-wave PAW DFT code. Each is under its method's name: the screened hybrid HSE06; DD-r²SCAN, which is r²SCAN with a share of 1/ε∞ = 0.089 of unscreened exact exchange; the middle-range hybrid HISS; or plain r²SCAN, whose gap is too narrow. The cell has 216 sites, on r²SCAN's lattice, with a shifted 2×2×2 k-mesh and smooth cutoffs centred on 390 eV (HSE06, DD-r²SCAN, HISS and r²SCAN). Each charge's start came from a search of many sites, shapes and spins in r²SCAN and HSE06, on an earlier build. HSE06 relaxed those starts. To find two states that a downhill path joins, one charge's structure is then given the other charge and relaxed. Each method relaxed both states at those spins, and followed each along the line through the minima, with closed shells kept unpolarised. Lower electronic states were searched for at both minima's structures, and not at the other points. The points take a looser SCF tolerance than the default, which moved a test's energy by under 0.2 meV. Where the carrier leaves its orbital on the defect, the difference of the two curves is extended as a straight line. Levels have Kumagai and Oba's correction (Phys. Rev. B 89, 195205), and count from that method's own band edges. Cross-sections follow Alkauskas, Yan and Van de Walle (Phys. Rev. B 90, 075202), on each method's anharmonic curves. All take HSE06's electron–phonon coupling with the bands within 26 meV of the edge, uncorrected for the cell's charge, and a point charge's Sommerfeld factor at HSE06's harmonic mean mass. That analysis is by our own code. There is no spin–orbit coupling, dispersion term, vibrational entropy or narrowing of the gap by vibrations.", "lab_check": {"result": "This kind missed most of the marks that were set before it was compared with measurements. Only its levels passed. The figures are HSE06's, mostly for Si, Ge and GaN, and no gate oxide or silicon nitride was checked.", "levels": "Passed in HSE06 and DD-r²SCAN, and missed in the other two. 55 of 57 were found, and missed by 0.13 eV on average (10% of the gap), and by up to 0.67. DD-r²SCAN's missed by 0.13, HISS's by 0.18 and r²SCAN's by 0.28. Differences within a host missed by 0.14 eV, which is 90% of their mean size, though those over 0.2 eV had the right sign in 93% of pairs. The only three in oxides (Ga₂O₃ and ZnO) were all about 0.4 eV too shallow (34 to 71% of their depth). HSE06's gaps of GaN and AlN are 8% too narrow, and the other hybrids' 5 to 16% too wide. Oxides' gaps may be further off.", "relaxation_energies": "Missed. 20 were too large by 0.17 eV on average (53% of the measured mean), as an offset and not a factor, and the other hybrids' were larger still. In GaN about 0.07 eV of that comes from how the measured ones are defined. Changes within a host were good to 28%, and those over 0.1 eV had the right sign in 96% of pairs. Ten phonon energies were 37% too low, largely as they leave out the ions beyond the cell.", "light": "Missed. All 16 energies were too low, by 0.45 eV on average (17%; DD-r²SCAN's missed by 12% and HISS's by 11%) and by up to 1.3 in ZnO, though changes over 0.2 eV within a host all had the right sign. Ten widths in GaN were within 11% on average, but their order was unreliable.", "cross_sections": "Missed badly. 30 of 44 got a value. The 16 that release under three times their relaxation energy were off by a median factor of 10, and by up to 10⁵. The other 14 were off by a median factor of about 6,000, and by up to 10¹⁰ or more, nearly all too low, as were all 7 at attractive centres.", "barriers": "Missed. The cross-sections' own had a value for only 11, which missed by 0.02 eV on average, or as much as their size. Of the 16 classical barriers on the curves, 8 were under 0.1 eV, and the rest were 0.12 to 2.3 eV. So a high barrier or a small cross-section here doesn't show that the real capture is slow."}, "known_error": "A random sample, of 69 levels of 25 defects, was repeated in HSE06 in a cell about twice as large, at one k-point. In gaps over 2 eV the levels moved by 0.3% of the gap on average, the relaxation energies by 1.5% of their mean and the barriers by 5% of theirs. In narrower gaps those were 1.3%, 7% and 27%, the last mostly in a few cases. Cross-sections typically moved under twofold, but at worst by over 10⁵ (in Ge). By the later, fuller set of those repeats, about one in nine distances between the minima, and one in seven Huang–Rhys factors, moved by 10% or more. Searching 26 crossings in all coordinates changed their barriers by about 20% of their mean, and lowered 5 by over 0.1 eV. In a small cell, VASP's HSE06 repeated 172 sums of the two relaxation energies to 0.3% of their mean in the wider gaps, and to 0.5% in the narrower. In one more it ended in another electronic state, and was 55% higher. A barrier that rests on an extended curve is rough. Searching 61 defects again, with three times the random moves, found a lower state at 7 of their 183 stable charges (4%).", "definitions": "Q is the mass-weighted distance along the straight line from the higher charge's minimum (x = 0) to the lower's (x = 1). A charge's relaxation energy is its energy at the other's structure above its own minimum. Its phonon energy is from the cell's curvature along Q about that minimum, and its Huang–Rhys factor counts the phonons in its relaxation. A barrier on the curves is the least classical energy at which the two states meet, with the carrier at its band's edge. Tunnelling or a crossing off the line can make a real activation energy far lower, and a repulsive centre's field adds to it. Marcus's is (released − λ)²/4λ, for the mean relaxation energy λ, where the two are within twofold. A capture is inverted if it releases more than the final charge's relaxation energy. Light's energies are vertical ones, between the level and that band's edge. They're given where they lie in the gap and both charges keep the carrier on the defect, and don't show that it glows. A width is at half height, for a Gaussian. It takes one vibration along the line for all those in the cell, and so is narrower than they would give wherever soft and stiff ones both take part. A cross-section is for direct capture by many phonons alone, into one final structure, and is the coefficient over √(3kT/m), with the density-of-states mass. It leaves out capture through excited or hydrogen-like states, other vibrations, Auger capture and light, so a real one can be far larger. The carrier is taken to be in its band, though many oxides trap holes by themselves. A host's atom between the sites, with an empty site beside it, has sometimes just swung aside by about 1 Å, with its bonds whole. A small v is a vacancy.", "notes_with_values_in_HSE06_unless_they_name_another_method": ["Some of these results are doubtful; see the notes after them."], "band_gap_eV": {"HSE06": 1.14, "DD-r²SCAN": 1.15, "HISS": 1.42, "r²SCAN": 0.77}, "level_above_valence_band_eV": {"HSE06": 0.56, "DD-r²SCAN": 0.51, "HISS": 0.63, "r²SCAN": 0.37}, "distance_between_the_minima_u½Å": {"HSE06": 0.96, "DD-r²SCAN": 0.79, "HISS": 0.81, "r²SCAN": 0.76}, "longest_move_of_an_atom_Å": {"HSE06": 0.12, "DD-r²SCAN": 0.1, "HISS": 0.11, "r²SCAN": 0.09}, "states": [{"charge": 0, "net_spin_μB": 0, "structure_in_HSE06": "One Zn lies 0.76 Å from a 4-fold site of Si, with 1 C at 1.88 Å and 4 Si at 2.31 to 2.93 Å. One C lies between the sites, with 2 Si at 1.82 Å and 1 Zn at 1.88 Å. Those two atoms are 1.88 Å apart.", "relaxation_energy_eV": {"HSE06": 0.07, "DD-r²SCAN": 0.06, "HISS": 0.08, "r²SCAN": 0.06}, "phonon_energy_meV": {"HSE06": 26, "DD-r²SCAN": 30, "HISS": 32, "r²SCAN": 29}, "Huang_Rhys_factor": {"HSE06": 2.7, "DD-r²SCAN": 2.1, "HISS": 2.4, "r²SCAN": 1.9}}, {"charge": -1, "net_spin_μB": 1, "structure_in_HSE06": "One Zn lies 0.69 Å from a 4-fold site of Si, with 1 C at 1.93 Å and 4 Si at 2.29 to 2.89 Å. One C lies between the sites, with 2 Si at 1.79 Å and 1 Zn at 1.93 Å. Those two atoms are 1.93 Å apart.", "relaxation_energy_eV": {"HSE06": 0.07, "DD-r²SCAN": 0.06, "HISS": 0.08, "r²SCAN": 0.06}, "phonon_energy_meV": {"HSE06": 25, "DD-r²SCAN": 29, "HISS": 31, "r²SCAN": 28}, "Huang_Rhys_factor": {"HSE06": 2.8, "DD-r²SCAN": 2.2, "HISS": 2.5, "r²SCAN": 2.0}}], "electron_capture": {"reaction": "Zn_Si–C_i(0) + e⁻ → Zn_Si–C_i(-1)", "centre": "neutral", "energy_released_eV": {"HSE06": 0.58, "DD-r²SCAN": 0.64, "HISS": 0.8, "r²SCAN": 0.41}, "barrier_on_the_curves_eV": {"HSE06": 1.09, "DD-r²SCAN": 1.67, "HISS": 1.84, "r²SCAN": 0.67}, "Marcus's_barrier_eV": {"HSE06": 0.94, "DD-r²SCAN": 1.29, "HISS": 1.64, "r²SCAN": 0.56}, "emitted_light_eV": {"HSE06": 0.51, "DD-r²SCAN": 0.57, "HISS": 0.72, "r²SCAN": 0.35}, "its_width_at_0_K_eV": {"HSE06": 0.1, "DD-r²SCAN": 0.1, "HISS": 0.12, "r²SCAN": 0.09}, "absorbed_light_that_frees_the_carrier_eV": {"HSE06": 0.65, "DD-r²SCAN": 0.7, "HISS": 0.87, "r²SCAN": 0.46}, "doubts_on_the_cross_section": "In HSE06 the capture releases over three times its relaxation energy, where one vibration gives far too little, and other routes usually take over.", "direct_multiphonon_cross_section_at_300_K_cm²": {"HSE06": 7.3e-23, "DD-r²SCAN": 2.8e-24, "HISS": "under 1e-24", "r²SCAN": 1.1e-19}, "in_HSE06": {"coupling_eV_per_u½Å": 0.016, "coupling_taken_at": "Zn_Si–C_i(-1)", "Sommerfeld_factor_at_300_K": 1.0, "coefficient_at_300_K_cm³_per_s": 1.5e-15, "cross_section_cm²": {"150 K": 1.4e-24, "450 K": 1.5e-21}, "its_activation_energy_near_300_K_eV": 0.18}}, "hole_capture": {"reaction": "Zn_Si–C_i(-1) + h⁺ → Zn_Si–C_i(0)", "centre": "attractive", "energy_released_eV": {"HSE06": 0.56, "DD-r²SCAN": 0.51, "HISS": 0.63, "r²SCAN": 0.37}, "barrier_rests_on_an_extended_curve_in": "DD-r²SCAN", "barrier_on_the_curves_eV": {"HSE06": "not found, as too few points count", "DD-r²SCAN": 1.51, "HISS": 1.87, "r²SCAN": 0.61}, "Marcus's_barrier_eV": {"HSE06": 0.86, "DD-r²SCAN": 0.78, "HISS": 0.96, "r²SCAN": 0.43}, "emitted_light_eV": {"HSE06": 0.49, "DD-r²SCAN": 0.45, "HISS": 0.55, "r²SCAN": 0.31}, "its_width_at_0_K_eV": {"HSE06": 0.1, "DD-r²SCAN": 0.1, "HISS": 0.11, "r²SCAN": 0.09}, "absorbed_light_that_frees_the_carrier_eV": {"HSE06": 0.63, "DD-r²SCAN": 0.57, "HISS": 0.71, "r²SCAN": 0.42}, "doubts_on_the_cross_section": "An attractive centre often captures much faster through its hydrogen-like states.", "direct_multiphonon_cross_section_at_300_K_cm²": {"DD-r²SCAN": 6.4e-22, "HISS": 1.2e-23, "r²SCAN": 1.8e-18}, "its_range_among_the_hybrids_in_decades": 1.7, "in_HSE06": {"coupling_eV_per_u½Å": 0.012, "coupling_taken_at": "Zn_Si–C_i(0)", "Sommerfeld_factor_at_300_K": 6.9}}, "agreement_between_methods": {"the_level_lies": {"in the gap's lower half": "HSE06, DD-r²SCAN, HISS and r²SCAN"}, "the_lower_barrier_on_the_curves_is": {"the hole's": "DD-r²SCAN and r²SCAN", "neither, within 0.05 eV or both too high": "HISS"}, "the_electron's_capture_is": {"inverted": "HSE06, DD-r²SCAN, HISS and r²SCAN"}, "the_hole's_capture_is": {"inverted": "HSE06, DD-r²SCAN, HISS and r²SCAN"}, "range_of_λ_among_the_hybrids_as_percent_of_its_mean": 20}, "atoms_in_HSE06": {"orbital_that_takes_the_carrier": "By Löwdin's projections at x = 0.5 and one k-point, which can make like atoms differ, it has 42% on C1 (mostly p), 11% on Si4 (mostly p) and 10% on Si3 (mostly p), and 5% on the half of the atoms that is furthest from the defect.", "bonds_and_near_distances_that_change_most_Å_from_0_to_-1": ["Zn1–C1 1.877 → 1.933", "Si2–C1 1.820 → 1.792", "Si1–C1 1.820 → 1.792", "Si4–Zn1 2.312 → 2.290", "Si3–Zn1 2.311 → 2.290", "Si5–Si1 2.341 → 2.328"], "columns": "atom | place at x = 0, in Å from the defect's middle | move to x = 1, in Å | moments at x = 0 and 1, in μB", "nearest_atoms": ["C1 | 0.94 0.00 0.00 | 0.12 0.00 0.00 | 0.00 0.47", "Zn1 | -0.94 0.00 0.00 | 0.07 0.00 0.00 | 0.00 0.04", "Si1 | 1.41 -1.24 -1.25 | 0.02 0.00 0.00 | 0.00 0.05", "Si2 | 1.41 1.24 1.24 | 0.02 0.00 0.00 | 0.00 0.05", "Si3 | -1.76 -1.53 1.53 | 0.03 0.03 -0.03 | 0.00 0.04", "Si4 | -1.76 1.53 -1.53 | 0.03 -0.03 0.03 | 0.00 0.04", "Si5 | 2.63 -2.77 0.04 | -0.01 -0.01 -0.01 | 0.00 0.03"]}, "curves_in_HSE06": {"columns": "x | Q in u½Å | the cell's energy in eV above its own minimum, of Zn_Si–C_i(0) | of Zn_Si–C_i(-1). Brackets mark a point that the curve leaves out, as one charge's electrons are changing their state there or before it, and a dash one that wasn't obtained.", "points": ["-5.28 | -5.04 | 2.623 | (3.393)", "-4.00 | -3.82 | 1.422 | 2.060", "-2.73 | -2.61 | 0.625 | 1.095", "-1.40 | -1.34 | 0.154 | 0.430", "0.00 | 0.00 | 0.000 | 0.070", "0.25 | 0.24 | 0.004 | 0.039", "0.50 | 0.48 | 0.018 | 0.017", "0.75 | 0.72 | 0.039 | 0.004", "1.00 | 0.96 | 0.069 | 0.000", "2.42 | 2.31 | 0.373 | 0.130", "4.09 | 3.91 | 0.974 | 0.575", "5.94 | 5.68 | 1.876 | 1.378", "7.96 | 7.61 | (3.103) | 2.594"]}, "host_crystal": {"primitive_cell_Å": ["0.0000 2.7221 -2.7221", "-2.7221 -2.7221 0.0000", "0.0000 2.7221 2.7221"], "supercell_matrix": [[-3, -6, -3], [-3, 0, 3], [-3, 0, -3]], "nearest_image_Å": 16.3, "means_over_directions_in_HSE06": {"optical_permittivity": 11.22, "static_permittivity": 11.2}, "masses_of_one_band_and_valley_in_HSE06": {"electron": {"density_of_states": 0.32, "harmonic_mean": 0.26}, "hole": {"density_of_states": 0.57, "harmonic_mean": 0.22}}}, "notes_on_the_results": {"notes_with_values_in_HSE06_unless_they_name_another_method": ["This Zn_Si–C_i(0) lies 0.11 eV above the lowest that was found at that charge, and so is metastable. The level between the two charges' lowest states is at 0.67 eV from the valence band's edge.", "The search for starts, in HSE06 or r²SCAN, met a state well under its own lowest Zn_Si–C_i(0), at this charge or another, in which the host had rearranged further or another defect had formed. That state wasn't taken as a start.", "The search for starts, in HSE06 or r²SCAN, met a state well under its own lowest Zn_Si–C_i(-1), at this charge or another, in which the host had rearranged further or another defect had formed. That state wasn't taken as a start."]}, "run_times": ["HSE06 relaxation and search for lower electronic states in our DFT code, 4 runs (217 atoms): 34 to 59 s each on one H100.", "HSE06 in our DFT code: both charges' relaxations, the points of both curves, and the searches for lower electronic states (217 atoms): 430 s on one H100.", "HSE06 relaxation of the perfect supercell, and band edges in the primitive cell, in our DFT code (216 atoms): 16 s on one H200.", "HSE06 electron–phonon couplings with the band edges in our DFT code (217 atoms): 321 s on one H100.", "DD-r²SCAN in our DFT code: both charges' relaxations, the points of both curves, and the searches for lower electronic states (217 atoms): 640 s on one H100.", "DD-r²SCAN relaxation of the perfect supercell, and band edges in the primitive cell, in our DFT code (216 atoms): 20 s on one H200.", "HISS in our DFT code: both charges' relaxations, the points of both curves, and the searches for lower electronic states (217 atoms): 572 s on one H100.", "HISS relaxation of the perfect supercell, and band edges in the primitive cell, in our DFT code (216 atoms): 29 s on one H200.", "r²SCAN in our DFT code: both charges' relaxations, the points of both curves, and the searches for lower electronic states (217 atoms): 3,389 s on 32 vCPUs (AMD EPYC 9755).", "r²SCAN relaxation of the perfect supercell, and band edges in the primitive cell, in our DFT code (216 atoms): 44 s on 32 vCPUs (AMD EPYC)."]}